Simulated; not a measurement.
{"formula": "Ba2CuF6", "space_group": "C2/m", "property": "electric field gradients and quadrupole couplings", "method": {"name": "r²SCAN+U (U = 3 eV on Cu)", "program": "dft", "known_error": "In our tests on 74 crystals, none a known magnet or with a U, 83 quadrupole couplings lay typically 10% from the measured ones, but small ones can be far off, and in four salts with nearly degenerate d orbitals Fe's Mössbauer splittings were mostly 1.6 to 3 times too large."}, "notes": ["The gradients are for atoms at rest. Vzz is the tensor's principal value of largest size. A coupling is the size of eQVzz/h, for the isotope's tabulated quadrupole moment Q (Stone, IAEA, INDC(NDS)-0833, 2021). A site's number counts its element's sites in the structure's order.", "The gradients are those of the magnetic state, whose order, uneven filling of the orbitals or slight distortion can give a site a gradient or an asymmetry that the structure's symmetry forbids. Where it makes a site's atoms differ, the largest is given. An NQR line leaves out the hyperfine field of that order, which would split it.", "The remaining notes are on the crystal's structure and ground state.", "In our tests on five chlorides and bromides, the gap in r²SCAN with a U was up to 1.5 eV too narrow. We have tested no fluoride, whose gap may be several eV too narrow.", "r²SCAN+U can choose the wrong magnetic order, or give one to a crystal that really has none.", "With a U, an order of the d orbitals can distort a crystal far more than it really does."], "caution": "The crystal's structure or ground state is in some doubt; see the notes after the results.", "structure": {"cell": {"a": 10.419, "b": 5.598, "c": 4.49, "beta": 91.04}, "sites": [["Ba", "4i", 0.3352, 0, 0.2672], ["Cu", "2a", 0, 0, 0], ["F", "4i", 0.1897, 0, 0.7614], ["F", "8j", 0.079, 0.2507, 0.2317]], "relaxed_in": "r²SCAN+U (U = 3 eV on Cu)", "starting_structure": "a calculated one from the Alexandria database"}, "values": {"sites": {"Ba": {"Vzz_1e21_V_per_m2": -7.62, "asymmetry": 0.5, "isotope": "137Ba", "quadrupole_coupling_size_MHz": 43.5, "highest_NQR_line_MHz": 22.6}, "Cu": {"Vzz_1e21_V_per_m2": -23.9, "asymmetry": 0.05, "Vzz_axis": "at 89° to its shortest bond (to F)", "isotope": "63Cu", "quadrupole_coupling_size_MHz": 127, "highest_NQR_line_MHz": 63.5}, "F1": {"Vzz_1e21_V_per_m2": -1.95, "asymmetry": 0.42}, "F2": {"Vzz_1e21_V_per_m2": 7.18, "asymmetry": 0.32}}}, "ground_state": {"method": "r²SCAN+U", "program": "dft", "energy_above_hull_meV_per_atom": 18, "magnetic_order": "antiferromagnetic"}, "notes_on_the_results": {"notes": ["By Löwdin's projections, Cu's d orbitals hold 9.17 electrons, and dxy + dx²−y² − (dxz + dyz)/2 − dz² is −0.77, with z along the axis of Vzz. These counts move charge from anions to cations, so they compare only between sites with like neighbours, and to about 0.03 electron. A positive imbalance makes Vzz more positive, but uneven p orbitals, which aren't counted, often outweigh it.", "The remaining notes are on the crystal's structure and ground state.", "The crystal's relaxation began in space group P-3m1 with 9 atoms in the primitive cell, and didn't keep that symmetry.", "The crystal lies 18 meV per atom above another structure of this formula, a measured one (COD 7221242) in space group Cmce.", "The electrons with a U may settle in several states, and this is the lowest that a search found in this cell."]}, "run_times": {"this_property": ["r²SCAN+U single point with electric field gradients (18 atoms, 192 k-points, spin-polarised): 43 s on 16 vCPUs (Intel Xeon).", "r²SCAN+U single point (18 atoms, 192 k-points, spin-polarised): 69 s on 16 vCPUs (Intel Xeon).", "Together these used 30 vCPU-minutes."]}}